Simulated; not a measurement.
{"formula": "SrLaON", "space_group": "P4/mmm", "property": "orbital make-up of the electronic states", "method": {"name": "r²SCAN, with Löwdin's projections of the states", "program": "our DFT code", "known_error": "In our tests on 61 crystals, our DFT code and VASP agreed within 0.05 eV on a centre and 1 point on a share nine times in ten, but another choice of orbitals often changes a share by 10 to 60% of itself, and typically moves a centre by 0.1 eV, or by 0.3 for an early metal's d and 0.7 for a metal's p."}, "notes": ["Our DFT code projects the states on free atoms' orbitals, made orthogonal by Löwdin's method, and our own script averages over energy, so counts and shares are approximate.", "A shell's centre is the mean energy of the middle 80% of its filled states, over all its element's atoms, and its marks are the means around their 10% and 90% points. Its count includes its share of the bonds, so a formally empty shell has one too.", "What a shell has below the lowest energy that is counted, as in the 2s bands of N, O and F, is left out, so its count can be short.", "Energies are from the valence-band top, and states are counted down to −12 eV. A shell may have gaps between its marks, so its centre is a mean and needn't be a level. Weight in a distant band can pull a mark far out, and the centre too.", "The shares of the highest filled and the lowest empty state are means over any states that are degenerate with them. Those within 0.3 eV can differ, since a flatter band nearby can outweigh that state.", "The rest of the states lies in shells that aren't named, such as most elements' outer s, or in no orbital, as between the atoms. Most metals' empty p shells aren't projected on, so their neighbours' counts and shares take in part of that weight.", "The empty d shell of Sr is projected on for the shares, and not for the counts.", "The d shells of Sr and La are wide enough to take in part of the neighbours' states, so their weight in the filled states can be too high.", "The f shell of La is empty in the free atom, so its count is mixed in from other states, and its weight in the filled states depends much on the projection."], "structure": {"cell": {"a": 3.692, "c": 5.273}, "sites": [["Sr", "1a", 0, 0, 0], ["La", "1d", 0.5, 0.5, 0.5], ["O", "1c", 0.5, 0.5, 0], ["N", "1b", 0, 0, 0.5]], "relaxed_in": "r²SCAN", "starting_structure": "a calculated one from the Open Quantum Materials Database"}, "values": {"filled_shells": {"La 5d": {"electrons_per_atom": 1.5, "centre_eV": -2.17, "lower_mark_eV": -5.7, "upper_mark_eV": -0.9}, "La 4f": {"electrons_per_atom": 0.2, "centre_eV": -1.58, "lower_mark_eV": -4.6, "upper_mark_eV": -0.6}, "O 2p": {"electrons_per_atom": 5.2, "centre_eV": -3.06, "lower_mark_eV": -3.7, "upper_mark_eV": -2.5}, "N 2p": {"electrons_per_atom": 4.2, "centre_eV": -1.39, "lower_mark_eV": -2.2, "upper_mark_eV": -0.6}}, "shares_within_0.3_eV_of_the_valence_band_top_percent": {"N 2p": 78, "Sr 4d": 6, "La 4f": 3, "La 5d": 3, "the rest": 9}, "shares_within_0.3_eV_of_the_conduction_band_bottom_percent": {"La 5d": 68, "Sr 4d": 26, "N 2p": 3, "La 4f": 2}, "shares_of_the_highest_filled_state_percent": {"N 2p": 87, "La 4f": 4, "the rest": 9}, "shares_of_the_lowest_empty_state_percent": {"La 5d": 77, "Sr 4d": 23}}, "ground_state": {"method": "r²SCAN", "program": "our DFT code", "energy_above_hull_meV_per_atom": 41, "magnetic_order": "none"}, "notes_on_the_results": {"notes": ["The remaining notes are on the crystal's structure and ground state.", "At its size, the gap in r²SCAN is typically 20 to 40% too narrow, by our tests, and can be under half the real one."]}, "run_times": {"this_property": ["Our DFT code, r²SCAN single point with density of states, 2 runs (4 atoms, 384 k-points, 2,475-point k-mesh for the density of states): 17 to 18 s each on 4 vCPUs (AMD EPYC).", "Of these, the runs added for the analysis of the shells (methods run: r²SCAN) used 68 vCPU-seconds.", "Of these, the runs added for the analysis of the band edges (methods run: r²SCAN) used 72 vCPU-seconds.", "A calculation may also rest on runs that weren't added for it."]}}